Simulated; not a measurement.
{"formula": "Sr6As2PTe", "space_group": "P2_1/c", "property": "relaxed structure and formation energy", "method": {"name": "r²SCAN+rVV10", "program": "dft"}, "notes": ["A learned potential took the relaxation's first steps, and DFT finished it. No distortion of lower symmetry was looked for, except any that an order of spins or orbitals brings, so the crystal may be unstable against one.", "The values with spin–orbit coupling rest on a further run, with no atom moved and the spins started along c. All the others leave it out.", "The hull is built from a list of measured and predicted phases of these elements, in the same method. Most of those were relaxed by a learned potential and then loosely by DFT, which in a few left the potential's cell as it was.", "The states at the Fermi level are averaged over about 0.1 eV.", "A label such as Sr1 counts that element's sites, in the structure's order.", "Our list of phases has no other structure of this formula, so none was compared."], "caution": "Some of these results are doubtful; see the notes after them.", "structure": {"cell": {"a": 7.586, "b": 8.329, "c": 13.583, "beta": 123.82}, "sites": [["Sr", "4e", 0.0821, 0.1978, 0.4158], ["Sr", "4e", 0.2224, 0.6753, 0.4148], ["Sr", "4e", 0.4018, 0.0757, 0.2365], ["As", "4e", 0.203, 0.0947, 0.7473], ["P", "2a", 0, 0, 0], ["Te", "2d", 0.5, 0, 0.5]], "relaxed_in": "r²SCAN+rVV10", "before_relaxation": {"source": "a calculated one from the Alexandria database", "space_group": "P2_1/c", "cell": {"a": 7.629, "b": 8.362, "c": 13.758, "beta": 123.37}, "sites": [["Sr", "4e", 0.0816, 0.1989, 0.4147], ["Sr", "4e", 0.2199, 0.676, 0.4142], ["Sr", "4e", 0.3992, 0.0745, 0.2354], ["As", "4e", 0.2028, 0.0935, 0.7474], ["P", "2a", 0, 0, 0], ["Te", "2d", 0.5, 0, 0.5]]}}, "values": {"formation_energy_eV_per_atom": -1.29, "energy_above_hull_meV_per_atom": 132, "cohesive_energy_eV_per_atom": 3.67, "band_gap_eV": 0.0, "states_at_fermi_level_per_eV_per_atom": 0.14, "unenhanced_sommerfeld_coefficient_mJ_per_K2_per_mol_of_atoms": 0.33, "density_g_per_cm3": 3.88, "volume_Å3_per_atom": 35.66, "magnetic_order": "ferromagnetic", "kind_of_order_is_decided_in_this_method": false, "net_moment_μB_per_formula_unit": 0.96, "formation_energy_with_spin_orbit_eV_per_atom": -1.289, "band_gap_with_spin_orbit_eV": 0.0, "states_at_fermi_level_with_spin_orbit_per_eV_per_atom": 0.15, "dimensions_of_bonding": 3, "is_polar": false, "nearest_neighbours_Å": {"Sr–P": 2.91, "Sr–As": 3.14, "Sr–Te": 3.17}, "neighbours": {"Sr1": "1 P at 2.97 Å, 1 Te at 3.17 Å and 2 As at 3.19 and 3.38 Å [SrPTeAs₂, with angles of 85 to 135°]", "Sr2": "1 P at 2.91 Å, 2 As at 3.14 and 3.32 Å and 1 Te at 3.22 Å [SrPAs₂Te, with angles of 87 to 133°]", "Sr3": "1 P at 3.02 Å, 2 As at 3.18 and 3.21 Å and 1 Te at 3.29 Å [SrPAs₂Te, with angles of 87 to 146°]", "As": "6 Sr at 3.14 to 3.38 Å", "P": "6 Sr (2 at 2.91, 2 at 2.97 and 2 at 3.02 Å)", "Te": "6 Sr (2 at 3.17, 2 at 3.22 and 2 at 3.29 Å)"}, "shortest_distances_of_other_pairs_Å": {"Sr–Sr": 3.74}, "lowest_mixture_of_other_formulas": [{"formula": "Sr5As3", "space_group": "P6_3/mcm", "share_of_atoms": 0.533, "formation_energy_eV_per_atom": -1.293, "structure_is_from": "the Materials Project"}, {"formula": "Sr5P3", "space_group": "P6_3/mcm", "share_of_atoms": 0.267, "formation_energy_eV_per_atom": -1.217, "structure_is_by_analogy": true}, {"formula": "SrTe", "space_group": "Fm-3m", "share_of_atoms": 0.2, "formation_energy_eV_per_atom": -2.04, "structure_is_from": "the Materials Project"}], "energy_above_that_mixture_meV_per_atom": 132}, "notes_on_the_results": {"notes": ["Through their 2 As, 1 P and 1 Te, Sr1 and Sr2 each share edges with 4 Sr, and corners with 12 Sr (Sr–P/As/Te–Sr 86 to 180°). Through its 2 As, 1 P and 1 Te, Sr3 shares edges with 2 Sr, and corners with 16 Sr (Sr–P/As/Te–Sr 86 to 180°).", "The formation energy is relative to fcc Sr (ferromagnetic in r²SCAN+rVV10, unlike the real metal; the moments lower that metal by about 8 meV per Sr atom), grey As, black P (measured enthalpies usually start from red P or else from white P, which lies higher) and trigonal Te.", "The magnetic order is undecided, since a rougher run with opposed spins, which are slight within the atomic spheres, ended near or below parallel spins and wasn't followed up. DFT often gives a metal weak moments that the real one lacks, so this one's may not be real.", "It has no gap, as the valence and conduction bands overlap, by at least 0.43 eV.", "With spin–orbit coupling it has no gap, as the valence and conduction bands, of both spins together, overlap by at least 0.40 eV. Without it there is none, as they overlap by at least 0.40 eV. The two overlaps come from different k-points, so a change in them needn't all be the coupling's."], "on_the_method": {"known_error": "On compounds with a large volume per atom in our tests, it missed measured formation enthalpies by 0.06 eV per atom and volumes by 1.7% on average. Its competing phases and elements may have used any of our builds. Put on one zero, their energies agreed within 0.13 meV per atom in nine of ten, but about one magnetic run in fifty ended in another state."}}, "run_times": {"relaxation_and_ground_state": ["The learned potential PET-MAD, first guess at the structure, which DFT may not use (20 atoms): 16 s on 4 vCPUs (Intel Xeon).", "r²SCAN+rVV10 single point, 10 runs: from 11 s to 2.1 min (both of those: 20 atoms, 72 k-points, spin-polarised, light settings) on 16 vCPUs, summing to 7.3 min.", "r²SCAN+rVV10 relaxation, 5 runs (20 atoms): from 22 s (140 k-points, 4 steps) to 2.3 min (60 k-points, spin-polarised, 6 steps) on 16 vCPUs, summing to 6.5 min.", "r²SCAN+rVV10 single point with band energies, 2 runs (20 atoms, 140 k-points, spin-polarised): 86 s (bands at 10 k-points) and 3.0 min (bands at 92 k-points) on 16 vCPUs (Intel Xeon).", "r²SCAN+rVV10 single point with density of states (20 atoms, 36 k-points, 288-point k-mesh for the density of states, spin-polarised): 84 s on 16 vCPUs (Intel Xeon).", "r²SCAN+rVV10+SOC single point with density of states (20 atoms, 36 k-points, 288-point k-mesh for the density of states): 3.5 min on 16 vCPUs (Intel Xeon).", "r²SCAN+rVV10+SOC single point with band energies (20 atoms, 36 k-points, bands at 17 k-points): 2.5 min on 16 vCPUs (Intel Xeon).", "Together these used 6.9 vCPU-hours."]}}